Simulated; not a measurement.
{"formula": "C3H5KN2O5", "space_group": "Pnnm", "property": "refractive index and optical absorption", "method": {"name": "r²SCAN+rVV10 by independent particles, moved to HSE06's gap, without excitons, local fields, phonons or spin–orbit coupling", "program": "dft", "known_error": "In our tests on 54 crystals with direct gaps over 1.2 eV, it missed the refractive index measured below the gap by 3% on average, while Abbe numbers were about a quarter too high, and absorption near the edge was often only half the measured."}, "notes": ["Local fields, which are strong in a molecule or a molecular ion, would lower the index most along its bonds, and can halve the birefringence, though they hardly changed a carbonate's.", "Coordinates of k are in the reciprocal axes of the conventional cell.", "The remaining notes are on the crystal's structure and ground state.", "The gap in r²SCAN+rVV10 is typically 20 to 30% too narrow, by our tests."], "caution": "Some of these results are doubtful; see the notes after them.", "structure": {"cell": {"a": 7.669, "b": 12.686, "c": 6.531}, "sites": [["K", "4e", 0, 0, 0.2439], ["C", "4g", 0.1692, 0.2474, 0], ["C", "4g", 0.3637, 0.8584, 0], ["C", "4g", 0.3712, 0.2514, 0], ["O", "4g", 0.0946, 0.3349, 0], ["O", "4g", 0.0991, 0.1584, 0], ["O", "4g", 0.2171, 0.5381, 0], ["O", "4g", 0.3048, 0.9493, 0], ["O", "4g", 0.4446, 0.3375, 0], ["N", "4g", 0.2629, 0.7731, 0], ["N", "4g", 0.4547, 0.1573, 0], ["H", "4g", 0.1111, 0.5799, 0], ["H", "4g", 0.1315, 0.785, 0], ["H", "4g", 0.1795, 0.4642, 0], ["H", "4g", 0.3165, 0.7001, 0], ["H", "4g", 0.3831, 0.0889, 0]], "relaxed_in": "r²SCAN+rVV10", "starting_structure": "a measured one from the Crystallography Open Database"}, "values": {"refractive_index_at_long_wavelengths": 1.6, "electronic_permittivity": 2.55, "refractive_index_at_589_nm": 1.62, "refractive_index_at_589_nm_by_polarisation": {"along a": 1.62, "along b": 1.77, "along c": 1.44}, "birefringence_at_long_wavelengths": 0.312, "birefringence_at_589_nm": 0.333, "abbe_number": 46, "onset_of_direct_absorption_at_1_per_μm_eV": 5.42, "onset_above_band_gap_eV": 0.63, "onset_of_direct_absorption_at_10_per_μm_eV": 5.67, "direct_absorption_at_589_nm_per_μm": 0, "efficiency_of_an_ideal_solar_cell_0.5_μm_thick_by_direct_absorption_percent": 0.0}, "ground_state": {"method": "r²SCAN+rVV10", "program": "dft", "energy_above_hull_meV_per_atom": 56, "magnetic_order": "none"}, "notes_on_the_results": {"notes": ["Every transition is moved up by 1.31 eV, which makes the least direct gap 4.88 eV, as in HSE06. The band gap in HSE06 is 4.80 eV, and without phonons nothing is absorbed between the two.", "The transition across r²SCAN+rVV10's least direct gap, at the zone-boundary point k = (0.5, 0.5, 0.5), is forbidden or nearly so: its Kane energy 2|p|²/m is under 0.01 eV. The first transition at that point whose mean Kane energy is 1 eV or more lies 0.84 eV higher.", "Direct absorption that is under 1 per μm, but can still matter in a thick piece, begins at the least direct gap of 4.88 eV.", "Some polarisation reaches 1 per μm at 5.00 eV, but from 5.09 to 5.33 eV none does, and only at 5.49 eV do they all. By axis, it is first reached at 5.49 eV along a, 5.37 eV along b and 5.00 eV along c. In between, the strongest absorption falls back to 0.79 per μm, at 5.15 eV.", "Up to 12 eV, the mean ε₂, smoothed by 0.1 eV, has peaks of 2.5 at 6.5 eV, 3.5 at 8.7 eV and 2.1 at 10.4 eV.", "A weaker band lies below the main absorption, and the onset at 1 per μm may be either's.", "The onsets share the error of HSE06's gap. In our tests on crystals other than halides to which it gave 4 to 6 eV, HSE06 missed 14 measured band gaps by 0.4 eV on average, nearly always too narrow, and 28 edges of absorption by as much, either way.", "The remaining notes are on the crystal's structure and ground state.", "Its volume ends 7% smaller than in the measured structure from which it began."]}, "run_times": {"this_property": ["HSE06 single point with band energies (64 atoms, 8 k-points, bands at 5 k-points): 28 s on 16 vCPUs (AMD EPYC).", "r²SCAN+rVV10 single point with independent-particle optics (64 atoms, 36 k-points, 18-point k-mesh for the optics, 286 bands, k·p interpolation between the k-points): 79 s on 16 vCPUs (AMD EPYC).", "r²SCAN+rVV10 single point with independent-particle optics (64 atoms, 36 k-points, 1 k-point for the optics, 97 empty bands): 28 s on 16 vCPUs (AMD EPYC).", "Together these used 36 vCPU-minutes."]}}